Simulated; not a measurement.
{"formula": "KNa2VF6", "space_group": "P2_1/c", "property": "effective masses", "method": {"name": "r²SCAN+U without spin–orbit coupling or phonons, as the bare bands' conductivity masses, averaged over each edge's carriers at 300 K", "program": "The DFT code and BoltzTraP2 26.3.1"}, "notes": ["A carrier's mass is the harmonic mean over directions.", "The distance to the next band is the least at one k-point, among the states within 0.1 eV of the edge.", "A density-of-states mass is that of one band with both spins which would hold as many carriers.", "The moments are held in their order, which a real crystal may have lost at 300 K. Another order, even of nearly the same energy, can halve or double a heavy mass.", "Values are capped at 50 mₑ. A heavier mass is only rough, and the interpolation's noise can make it far too light.", "These masses can depend strongly on the U, and with the same U two codes differed by a quarter in one of our tests. Real carriers in such a crystal may hop as small polarons, which are left out.", "Coordinates of k are in the reciprocal axes of the conventional cell.", "The remaining notes are on the crystal's structure and ground state.", "In our tests on five chlorides and bromides, the gap in r²SCAN with a U was up to 1.5 eV too narrow. We have tested no fluoride, whose gap may be several eV too narrow.", "r²SCAN+U can choose the wrong magnetic order, or give one to a crystal that really has none."], "caution": "Some of these results are doubtful; see the notes after them.", "values": {"electron_mass_mₑ": "over 50", "electron_masses_by_direction_mₑ": {"at 3° from a": 29, "at 3° from the normal to the ab plane": "over 50", "along b": "over 50"}, "electron_density_of_states_mass_mₑ": 13, "effective_density_of_conduction_states_at_300_K_per_cm3": 1.2e+21, "conduction_bottom_at": "Γ", "distance_to_the_next_conduction_band_of_its_spin_eV": 0.0, "distance_to_the_conduction_bottom_of_the_other_spin_eV": 1.24, "hole_mass_mₑ": "over 50", "hole_masses_by_direction_mₑ": {"at 12° from a": "over 50", "at 12° from the normal to the ab plane": "over 50", "along b": "over 50"}, "hole_density_of_states_mass_mₑ": 17, "effective_density_of_valence_states_at_300_K_per_cm3": 1.8e+21, "valence_top_at": "zone-boundary point k = (0.5, 0, 0)", "distance_to_the_next_valence_band_of_its_spin_eV": 0.0, "distance_to_the_valence_top_of_the_other_spin_eV": "over 3"}, "structure": {"cell": {"a": 5.654, "b": 6.085, "c": 9.945, "beta": 123.82}, "sites": [["K", "2a", 0, 0, 0], ["Na", "4e", 0.2162, 0.0271, 0.7158], ["V", "2d", 0.5, 0, 0.5], ["F", "4e", 0.1798, 0.1448, 0.4795], ["F", "4e", 0.2374, 0.7585, 0.3737], ["F", "4e", 0.43, 0.1393, 0.3028]], "relaxed_in": "r²SCAN+U (U = 1 eV on V)", "starting_structure": "a calculated one from the Alexandria database"}, "ground_state": {"method": "r²SCAN+U", "program": "dft", "energy_above_hull_meV_per_atom": 44, "magnetic_order": "ferromagnetic", "kind_of_order_is_decided_in_this_method": false}, "notes_on_the_results": {"notes": ["Electrons, whose edge lies at Γ: 29.4 mₑ at 3° from a, 92 at 3° from the normal to the ab plane and 110 along b, with a harmonic mean of 56. Their density-of-states mass, that of one band with both spins which would hold as many carriers as all their valleys do, is 13.1 mₑ. At the edge's own wavevector, the next band of its spin lies 0.06 eV higher. Among the states within 0.1 eV of the edge, that vertical distance falls to zero. The other spin's edge lies about 1.24 eV higher.", "Holes, whose edge lies at the zone-boundary point k = (0.5, 0, 0): 55 mₑ at 12° from a, 67 at 12° from the normal to the ab plane and 120 along b, with a harmonic mean of 72. Their density-of-states mass, that of one band with both spins which would hold as many carriers as all their valleys do, is 17.2 mₑ. At the edge's own wavevector, the next band of its spin lies 0.02 eV lower. Among the states within 0.1 eV of the edge, that vertical distance falls to zero. The other spin's edge lies about 3.50 eV lower.", "The gap of these bands, 1.85 eV, is well under HSE06's, 3.67, but HSE06 can overstate the gaps of such compounds, so either may be the nearer.", "The remaining notes are on the crystal's structure and ground state.", "The magnetic order is undecided, since the lowest states are too close to rank with confidence.", "The gap depends on the order: in r²SCAN+U and on the same k-points, another state, with opposed spins and no net moment, has a gap that is 0.06 eV wider."], "on_the_method": {"known_error": "We have no test on magnets or on bands as narrow as its electrons' and holes', whose masses depend strongly on the functional and the U, and whose real carriers often hop as small polarons."}}, "run_times": {"this_property": ["r²SCAN+U single point with band energies, 4 runs (20 atoms, 144 k-points, spin-polarised): from 11 s (bands at 40 k-points) to 33 s (bands at 63 k-points) on 16 vCPUs, summing to 93 s.", "BoltzTraP2, band interpolation and Boltzmann transport (20 atoms, 6 bands, 63 irreducible k-points): 3 s on 4 vCPUs (AMD EPYC).", "Together these used 25 vCPU-minutes."]}}